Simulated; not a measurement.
{"formula": "NaTl2ScCl6", "space_group": "P2_1/c", "property": "relaxed structure and formation energy", "method": {"name": "r²SCAN+rVV10", "program": "our DFT code"}, "notes": ["A learned potential took the relaxation's first steps, and DFT finished it. No distortion of lower symmetry was looked for, except any that an order of spins or orbitals brings, so the crystal may be unstable against one.", "The values with spin–orbit coupling rest on a further run, with no atom moved. All the others leave it out. In our tests on six compounds, our DFT code and VASP differed by 0.01 eV per atom on average in the coupling's effect on the formation energy.", "The hull is built from a list of measured and predicted phases of these elements, in the same method. Most of those were relaxed by a learned potential and then loosely by DFT, which in a few left the potential's cell as it was.", "In our tests the cohesive energies of 22 transition metals missed by 0.4 eV per atom on average, and a compound carries its elements' errors in proportion.", "Without spin–orbit coupling, which lowers free atoms of Tl, Pb, Bi and Po, the cohesive energy is too high.", "A label such as Cl1 counts that element's sites, in the structure's order.", "The formation energy is relative to bcc Na, hcp Tl, hcp Sc (ferromagnetic in r²SCAN+rVV10, unlike the real metal; the moments lower that metal by about 40 meV per Sc atom) and Cl₂ molecules.", "Our list of phases has no other structure of this formula, so none was compared.", "The gap of a halide in r²SCAN+rVV10 is typically 25 to 35% too narrow, by our tests."], "structure": {"cell": {"a": 7.104, "b": 7.254, "c": 12.409, "beta": 124.57}, "sites": [["Na", "2a", 0, 0, 0], ["Tl", "4e", 0.2372, 0.0523, 0.7495], ["Sc", "2d", 0.5, 0, 0.5], ["Cl", "4e", 0.1831, 0.194, 0.467], ["Cl", "4e", 0.277, 0.7174, 0.4691], ["Cl", "4e", 0.3266, 0.0065, 0.2611]], "relaxed_in": "r²SCAN+rVV10", "before_relaxation": {"source": "a calculated one from the Alexandria database", "space_group": "P2_1/c", "cell": {"a": 7.26, "b": 7.478, "c": 12.658, "beta": 124.81}, "sites": [["Na", "2a", 0, 0, 0], ["Tl", "4e", 0.236, 0.0578, 0.7496], ["Sc", "2d", 0.5, 0, 0.5], ["Cl", "4e", 0.1848, 0.1915, 0.4637], ["Cl", "4e", 0.2736, 0.7239, 0.463], ["Cl", "4e", 0.3375, 0.014, 0.2643]]}}, "values": {"formation_energy_eV_per_atom": -1.96, "energy_above_hull_meV_per_atom": 0, "cohesive_energy_eV_per_atom": 3.75, "band_gap_eV": 3.81, "gap_is_direct": false, "least_direct_gap_eV": 3.88, "density_g_per_cm3": 4.35, "volume_Å3_per_atom": 26.33, "magnetic_order": "none", "formation_energy_with_spin_orbit_eV_per_atom": -1.922, "band_gap_with_spin_orbit_eV": 3.77, "least_direct_gap_with_spin_orbit_eV": 3.84, "dimensions_of_bonding": 3, "is_polar": false, "nearest_neighbours_Å": {"Sc–Cl": 2.48, "Na–Cl": 2.71, "Tl–Cl": 3.2}, "neighbours": {"Na": "6 Cl (4 at 2.71 and 2 at 2.72 Å) [NaCl₆ octahedron]", "Tl": "8 Cl at 3.20 to 3.50 Å [1 more Cl at 3.95 Å]", "Sc": "6 Cl at 2.48 Å [ScCl₆ octahedron]", "Cl1": "1 Sc at 2.48 Å, 1 Na at 2.72 Å and 3 Tl (1 at 3.20 and 2 at 3.46 Å)", "Cl2": "1 Sc at 2.48 Å, 1 Na at 2.71 Å and 3 Tl (1 at 3.23, 1 at 3.44 and 1 at 3.50 Å)", "Cl3": "1 Sc at 2.48 Å, 1 Na at 2.71 Å and 2 Tl at 3.20 and 3.25 Å"}, "lowest_mixture_of_other_formulas": [{"formula": "Tl3ScCl6", "space_group": "P4_2/m", "share_of_atoms": 0.667, "formation_energy_eV_per_atom": -1.779, "structure_is_by_analogy": true}, {"formula": "Na3ScCl6", "space_group": "P2_1/c", "share_of_atoms": 0.333, "formation_energy_eV_per_atom": -2.299, "structure_is_from": "the Materials Project"}], "energy_above_that_mixture_meV_per_atom": -8}, "notes_on_the_results": {"notes": ["Through its 6 Cl, Na shares faces with 2 Tl, edges with 4 Tl, and corners with 2 Tl and 6 Sc. Through its 8 Cl, Tl shares faces with 1 Na and 1 Sc, edges with 2 Na, 4 Tl and 2 Sc, and corners with 1 Na, 6 Tl and 1 Sc. Through its 6 Cl, Sc shares faces with 2 Tl, edges with 4 Tl, and corners with 6 Na and 2 Tl.", "The relaxed crystal is itself among the listed phases, one from Alexandria.", "No moments survive from a start with parallel spins.", "The band gap is indirect, from a point near k = (0, 0.34, 0) to Γ. At their nearest, the two edges' k-points lie 0.29 Å⁻¹ apart. The least direct gap lies at a point near k = (0, 0.19, 0). Here k is in the reciprocal axes of the conventional cell."], "on_the_method": {"known_error": "On compounds with a large volume per atom in our tests, it missed measured formation enthalpies by 0.06 eV per atom and volumes by 1.7% on average. Its competing phases and elements may have used any of our builds. Put on one zero, their energies agreed within 0.13 meV per atom in nine of ten, but about one magnetic run in fifty ended in another state."}}, "run_times": {"relaxation_and_ground_state": ["The learned potential PET-MAD, first guess at the structure, which DFT may not use (20 atoms): 16 s on 4 vCPUs (AMD EPYC).", "Our DFT code, r²SCAN+rVV10 single point (20 atoms, 24 k-points, spin-polarised): 14 s on 16 vCPUs (Intel Xeon).", "Our DFT code, r²SCAN+rVV10 single point (20 atoms, 12 k-points): 13 s on 4 vCPUs (Intel Xeon).", "Our DFT code, r²SCAN+rVV10 relaxation, 2 runs (20 atoms): 15 s (72 k-points, 2 steps) and 18 s (24 k-points, 6 steps) on 16 vCPUs (Intel Xeon).", "Our DFT code, r²SCAN+rVV10 single point with band energies, 3 runs (20 atoms, 24 k-points): from 9 s (bands at 9 k-points) to 19 s (bands at 53 k-points) on 16 vCPUs (Intel Xeon), summing to 39 s.", "Our DFT code, r²SCAN+rVV10+SOC single point with band energies (20 atoms, 12 k-points, bands at 15 k-points): 12 s on 16 vCPUs (AMD EPYC).", "Together these used 28 vCPU-minutes."]}}